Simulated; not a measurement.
{"formula": "Y3RhB7", "space_group": "Cmcm", "property": "Bader charges", "method": {"name": "r²SCAN, with Bader's analysis of the density", "program": "our DFT code", "known_error": "In our tests on over 100 crystals, our DFT code's and VASP's mean charges of an element differed by 0.01 e in the median, and by about 0.3 e at most, in perchlorates, where our DFT code's match a calculation with all the electrons."}, "notes": ["Sites are numbered by element in the order of the structure's list, and are given only where an element's atoms differ by 0.05 e or more.", "A Bader charge is not an oxidation state: in a salt it's usually smaller, and in an alloy it also counts how the atoms share the space.", "Our own script averages the atoms' charges, and gives any maximum of the density on a bond between two like atoms of a non-metal or metalloid to those atoms.", "Electrons between the atoms, as in an electride, count as an atom's unless the density has a maximum there."], "values": {"mean_charges_e": {"Y": 1.63, "Rh": -0.2, "B": -0.67}, "charges_of_unlike_sites_e": {"B1": -0.89, "B2": -0.91, "B3": -0.48, "B4": -0.5}, "mean_basin_volumes_Å3": {"Y": 13.8, "Rh": 14.6, "B": 10.5}}, "structure": {"cell": {"a": 3.496, "b": 15.765, "c": 9.381}, "sites": [["Y", "4c", 0, 0.2464, 0.25], ["Y", "8f", 0, 0.1064, 0.5602], ["Rh", "4c", 0, 0.0538, 0.25], ["B", "4c", 0, 0.4574, 0.25], ["B", "8f", 0, 0.2728, 0.5345], ["B", "8f", 0, 0.3681, 0.6517], ["B", "8f", 0, 0.4792, 0.5968]], "relaxed_in": "r²SCAN", "starting_structure": "a calculated one from the Alexandria database"}, "ground_state": {"method": "r²SCAN", "program": "our DFT code", "energy_above_hull_meV_per_atom": 55, "magnetic_order": "none"}, "run_times": {"this_property": ["Our DFT code, r²SCAN single point with Bader charges (22 atoms, 432 k-points): 22 s on 16 vCPUs (AMD EPYC)."]}}